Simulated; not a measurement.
{"formula": "Ca2ScWO6", "space_group": "P2_1/c", "property": "band gap and magnetic moments under pressure", "method": {"name": "r²SCAN+U (U = 3 eV on W), from cells of slightly less and more volume with the shape and atoms relaxed, at 0 K", "program": "dft", "known_error": "In our tests of r²SCAN on nine mostly stiff crystals without moments, the gap's dE/d ln V was on average 1.0 eV from the measured one and its dE/dP 7 meV per GPa, though a soft crystal's error per GPa can be many times that, and those tests say nothing of a magnet's slopes."}, "notes": ["The slopes leave out spin–orbit coupling, which can change them.", "The remaining notes are on the crystal's structure and ground state.", "The gap in r²SCAN+U may be too narrow, but a U on Mo or W can also open a gap in a crystal that is really a metal.", "The magnetic orders were compared without spin–orbit coupling, which is strong on W, and can change which is lowest.", "r²SCAN+U can choose the wrong magnetic order, or give one to a crystal that really has none.", "A U can give moments to a compound with one d electron that really has none, as it does the metal SrVO₃, and VO₂, whose ions really pair."], "caution": "Some of these results are doubtful; see the notes after them.", "structure": {"cell": {"a": 5.461, "b": 5.633, "c": 9.631, "beta": 125.2}, "sites": [["Ca", "4e", 0.2435, 0.0533, 0.752], ["Sc", "2a", 0, 0, 0], ["W", "2d", 0.5, 0, 0.5], ["O", "4e", 0.1674, 0.1874, 0.4554], ["O", "4e", 0.2552, 0.7044, 0.4486], ["O", "4e", 0.3504, 0.0324, 0.2556]], "relaxed_in": "r²SCAN+U (U = 3 eV on W)", "starting_structure": "a calculated one from the Alexandria database"}, "values": {"gap_slope_with_pressure_meV_per_GPa": null, "gap_slope_with_log_volume_eV": null, "least_direct_gap_slope_with_log_volume_eV": null, "log_moment_slope_with_log_volume": 0.56, "hydrostatic_bulk_modulus_GPa": 164}, "ground_state": {"method": "r²SCAN+U", "program": "dft", "energy_above_hull_meV_per_atom": 18, "band_gap_eV": 1.04, "band_gap_with_spin_orbit_eV": 1.04, "magnetic_order": "ferromagnetic", "kind_of_order_is_decided_in_this_method": false}, "notes_on_the_results": {"notes": ["With 2% less and more volume (steps of 0.02 in ln V), and the shape and atoms relaxed, in the same magnetic order, the pressure changes by +3.41 and −3.16 GPa, which is a bulk modulus of 164 GPa. Each 1% of volume changes a by 0.33%, b by 0.31% and c by 0.34%, and the angles too.", "The r²SCAN+U gap changes by +15 meV when squeezed and by −3 meV when stretched. Those make no single slope. The squeezed side alone gives a dE/d ln V of −0.75 eV and the stretched side −0.17, and neither counts as a result.", "The least direct gap changes by +2 meV when squeezed and by +22 meV when stretched. Those make no single slope. The squeezed side alone gives a dE/d ln V of −0.12 eV and the stretched side 1.08, and neither counts as a result.", "The integral of the spin density's size, which is 0.11 μB per atom, changes by −1.33% when squeezed and by +0.91% when stretched, so d ln m/d ln V is 0.56. The net moment doesn't change.", "The remaining notes are on the crystal's structure and ground state.", "The lowest calculated mixture of competing phases rests on the fitted energy of W, with which that metal's compounds are usually off by 0.1 eV for each of its atoms, and seldom by over 0.3. Alloys and other metal-rich compounds of W are left out in r²SCAN+U, and one of them might lower the mixture.", "The magnetic order is undecided, since the lowest states are too close to rank with confidence.", "The gap depends on the order: in r²SCAN+U and on the same k-points, another state, with opposed spins and no net moment, has a gap that is 0.32 eV wider."]}, "run_times": {"this_property": ["r²SCAN+U relaxation in a fixed cell, 7 runs (20 atoms, 160 k-points, spin-polarised): from 27 s (1 step) to 77 s (6 steps) on 16 vCPUs, summing to 6.8 min.", "r²SCAN+U single point with band energies, 3 runs (20 atoms, 160 k-points, spin-polarised): from 24 s to 32 s (both of those: bands at 48 k-points) on 16 vCPUs (AMD EPYC), summing to 82 s.", "Together these used 2.2 vCPU-hours."]}}